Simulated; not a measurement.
{"title": "First ligand exchange, on Si(100)-(2×1), with one NH₂ and one H on each dimer, and every NH₂ on the same side of the row: Ta(NMe₂)₅ binds at N–H and loses NMe₂ as HNMe₂", "sort": "first ligand exchange", "process": "Steps of this sort occur in a precursor's half-cycle of atomic layer deposition. These molecules and this surface are one of many combinations that were calculated for comparison, and need not be a working process.", "equation": "N–H* + Ta(NMe₂)₅ → N–Ta(NMe₂)₄* + HNMe₂", "notation": "A star marks what is bound to the surface. NMe₂ is dimethylamido.", "surface": "Si(100)-(2×1), with one NH₂ and one H on each dimer, and every NH₂ on the same side of the row", "molecules": ["Ta(NMe₂)₅, pentakis(dimethylamido)tantalum (PDMAT)", "HNMe₂, dimethylamine"], "series": [{"series": "on several surfaces: Ta(NMe₂)₅ binds at X–H and loses NMe₂ as HNMe₂", "what_changes": "the surface", "here": "Si(100)-(2×1), with one NH₂ and one H on each dimer, and every NH₂ on the same side of the row"}], "method": {"slab": "The slab was cut from the bulk crystal, with 7 atomic layers and an H-capped back. The lowest 2 layers and their H are held. The top's arrangement is the lowest in DFT of several that annealing with the learned potential PET-MAD-S proposed. The cell has r²SCAN+rVV10's own lattice constants. For this record DFT relaxed all but the 32 held atoms of the slab's 88 (Si₅₆N₄H₂₈), in a periodic cell of 10.87 by 10.87 Å at 90° (1.18 nm²) that is 30 Å high. Any DFT that went into making the slab beforehand, as for its lattice constants, was done in our DFT code, another plane-wave PAW code.", "dft": "Plane-wave PAW DFT in VASP 6.6.1, with a cutoff of 500 eV, a 2×2 mesh of k-points shifted from Γ by 0.5 and 0.5 of a step, Gaussian smearing of 0.01 eV and a dipole correction. Each gas is one molecule in a box, at the same cutoff. The PAW datasets are VASP's C_GW_new, H_GW, N_GW_new, Si and Ta_sv_GW, whose projectors are applied in real space on slabs. Structures were converged on r²SCAN+rVV10's own forces, to 0.03 eV/Å unless a doubt says otherwise, by our optimiser, in which a learned potential only chooses the next point. Each energy is then a single point from a fresh start, with its total moment held at a whole number. Where a closed shell on a slab had orbitals that polarise easily, or a narrow gap, a start with opposed moments was tried too, and a triplet if that won, if the gap was narrow or, in r²SCAN+rVV10, if one atom had filled and empty levels close together. A molecule with a small gap was tried at other total moments. Other methods began from r²SCAN+rVV10's moments, and on a slab kept an open shell's total. The lowest state is given, and that search can miss a lower one. The values in HSE06-D3(BJ), rev-vdW-DF2 and RPBE are such single points on r²SCAN+rVV10's structures, and not those methods' own minima or saddles. RPBE has no dispersion term, so can put a state that dispersion binds, as it does a large adsorbed molecule, far too high. Short launches in RPBE start each run, seed its spins, and print the charges of r²SCAN+rVV10's orbitals, which they then hold still. Their energies and forces, of which VASP can warn, aren't used.", "search": "Paths were searched with the potential PET-MAD (PET-MAD-S 1.6, learned from r²SCAN without spin), with D3(BJ) added. From 4 choices of reacting atoms it relaxed 206 poses with the bonds half made, tried to climb from 32 of them to saddles, and drove the bonds from 20 other starts, and found 44 paths, repeats included. The choices were of these sorts: at an NH₂ bonded to one Si, with that group's own hydrogen; at an NH₂ bonded to one Si, with that group's own hydrogen, from a start that also touches an NH₂ bonded to one Si. A second learned potential made 161 further searches for saddles and relaxed 200 poses of the adsorbed gas. 7 of the lowest paths were then tried in DFT. The record gives one that runs downhill from the gas if there is one, and otherwise the lowest, preferring those without side reactions. Each saddle has a negative curvature in DFT, and was followed down on both sides. A lower path, or another reaction altogether, may exist. Any barrier between the gas and the path's start wasn't searched for in DFT.", "clusters": "A value “on a cluster” is the slab's in HSE06-D3(BJ), plus the named method's less HSE06-D3(BJ)'s on C10H35N6SiTa, which is cut from each structure around the reacting atoms, with H on its 3 cut bonds. A gas is its own cluster. Those runs are PySCF's, all-electron and scalar-relativistic (X2C), with density fitting and no counterpoise correction. The functionals are in x2c-TZVPPall with added diffuse functions, and the VV10 and rVV10 terms are evaluated on densities that were converged without them. Whatever the cluster leaves out, such as most of a molecule's binding by dispersion, stays the hybrid's. As a test of the cut, the change from r²SCAN+rVV10 to HSE06-D3(BJ) in the barrier differs by 0.01 eV between cluster and slab, or 2% of that value. In six other cases, ωB97M-V's values on a cluster lay a mean 0.07 eV (6%) from its values on the whole slab in our DFT code, mostly binding more, and 0.19 eV (25%) for one adsorption.", "zero_point_terms": "They are harmonic, from the vibrations of 18 atoms at and around the reacting bonds, with all the others held. Each is for r²SCAN+rVV10's own states, and needn't suit a method whose value is between others. None is given for a value whose free molecule isn't wholly among those atoms. DFT's are from central differences of 0.03 Å, which soften the turning of an X–H, so that a free H₂'s or HF's reads up to about 200i cm⁻¹. "}, "known_errors": ["This sort of step missed our check against measurements. Against 4 measured apparent activation energies, of silanes with silica's OH and of water with Al–CH₃, with zero-point terms added, r²SCAN+rVV10 was off by 0.27 eV on average (31% of their mean size), and too low in 2. On the same structures the error was 0.26 eV (30%) in HSE06-D3(BJ), 0.28 eV (33%) in rev-vdW-DF2, 0.48 eV (56%) in RPBE. Of 5 differences over 0.3 eV between those cases, r²SCAN+rVV10 had the right sign in 3, and was off by 0.45 eV (55%) on average. One reference was measured in supercritical CO₂, and one is our slope through two measured rates. No barrier of a metal precursor, or on a nitride, was checked. As a rough test of energies, one molecule's ligand exchanges in r²SCAN+rVV10 released this share of a whole cycle's measured heat, which includes the film's condensation: 72% for Al₂O₃. These checks, and any counts of repeated searches, are from calculations in our DFT code, another code. On our DFT code's structures for 81 cases, VASP's barriers and energies differed from that code's by a mean 0.016 eV in r²SCAN+rVV10 (1.4% of their mean size), by 0.009 eV or less in HSE06-D3(BJ) and RPBE (under 1%), and by 0.031 eV in rev-vdW-DF2 (3%). In the 38 quickest of 64 cases that were repeated whole, r²SCAN+rVV10's values differed by a median 0.013 eV (1%). But three of those searches ended with another path or site, and had values up to fourfold, or 1.5 eV, apart.", "In 97 random steps of this kind, searched with one potential, a second search with twice the tries found a path more than 0.1 eV lower, or one with no barrier, in 16, where barriers averaged 0.9 eV. Three slower ones hadn't ended, and neither search can find a mechanism that wasn't among its routes.", "In our DFT code, a finer k-mesh moved barriers and reaction energies by under 0.01 eV on average (under 1%), and by 0.17 eV at most.", "Energies are electronic ones, extrapolated to no smearing, with no zero-point, thermal or entropy terms and no spin–orbit coupling. They hold for this slab and coverage, and the slab's size wasn't varied for this case."], "reacting_bonds": {"site_and_mechanism": "at an NH₂ bonded to one Si, with that group's own hydrogen", "bonds_to_form": ["H87–N91", "Ta89–N86"], "bonds_to_break": ["N86–H87"], "bonds_free_to_break_or_stay": ["Ta89–N91"]}, "outcome": "One saddle was found on the path. The path's largest rise is from the path's end to the products apart.", "values": [{"quantity": "barrier", "definition": "The energy of the saddle less that of the adsorbed complex. The path itself starts 0.06 eV above the latter, and no barrier between those two was calculated.", "eV": {"r²SCAN+rVV10": 0.51, "HSE06-D3(BJ)": 0.54, "rev-vdW-DF2": 0.49, "RPBE": 0.63, "ωB97M-V on a cluster": 0.62}, "agreement": "The slab's 3 methods with dispersion span 0.05 eV, or 10% of r²SCAN+rVV10's value.", "zero_point_term_to_add_eV": {"r²SCAN+rVV10": -0.1}}, {"quantity": "saddle's energy from the gas", "definition": "The energy of the saddle less that of the reactants apart. It's negative where the saddle lies below the gas's level.", "eV": {"r²SCAN+rVV10": -0.23, "HSE06-D3(BJ)": -0.18, "rev-vdW-DF2": -0.13, "RPBE": 2.12, "ωB97M-V on a cluster": -0.2}, "agreement": "The slab's 3 methods with dispersion agree on the sign, and span 0.10 eV, or 43% of r²SCAN+rVV10's value. RPBE, without dispersion, has the opposite sign to r²SCAN+rVV10."}, {"quantity": "reverse barrier", "definition": "The energy of the saddle less that of the path's end.", "eV": {"r²SCAN+rVV10": 0.95, "HSE06-D3(BJ)": 0.99, "rev-vdW-DF2": 0.9, "RPBE": 0.89, "ωB97M-V on a cluster": 1.1}, "agreement": "The slab's 3 methods with dispersion span 0.09 eV, or 9% of r²SCAN+rVV10's value.", "zero_point_term_to_add_eV": {"r²SCAN+rVV10": -0.15}}, {"quantity": "largest rise", "definition": "Each method's own largest rise from one state to a later one, between the reactants and the products, among the states that it calculated. In r²SCAN+rVV10 it's from the path's end to the products apart.", "eV": {"r²SCAN+rVV10": 0.64, "HSE06-D3(BJ)": 0.54, "rev-vdW-DF2": 0.54, "RPBE": 2.12, "ωB97M-V on a cluster": 0.62}, "agreement": "The slab's 3 methods with dispersion span 0.10 eV, or 16% of r²SCAN+rVV10's value.", "zero_point_term_to_add_eV": {"r²SCAN+rVV10": -0.08}}, {"quantity": "adsorption energy", "definition": "The energy of the adsorbed complex less that of the reactants apart. It's negative where the gas binds, before it reacts. Only places near the reacting sites were searched.", "eV": {"r²SCAN+rVV10": -0.74, "HSE06-D3(BJ)": -0.72, "rev-vdW-DF2": -0.62, "RPBE": 1.5, "ωB97M-V on a cluster": -0.82}, "agreement": "The slab's 3 methods with dispersion agree on the sign, and span 0.12 eV, or 16% of r²SCAN+rVV10's value. RPBE, without dispersion, has the opposite sign to r²SCAN+rVV10."}, {"quantity": "reaction energy", "definition": "The energy of the products apart less that of the reactants apart. It's negative where the step releases energy. The surface after was relaxed from this path's end, and may not be in its lowest form.", "eV": {"r²SCAN+rVV10": -0.54, "HSE06-D3(BJ)": -0.71, "rev-vdW-DF2": -0.48, "RPBE": 0.56, "ωB97M-V on a cluster": -0.69}, "agreement": "The slab's 3 methods with dispersion agree on the sign, and span 0.23 eV, or 43% of r²SCAN+rVV10's value. RPBE, without dispersion, has the opposite sign to r²SCAN+rVV10."}, {"quantity": "reaction energy to the lowest product found", "definition": "The same equation's energy, to the lowest product of a separate search over sites and conformers, which a learned potential proposed and DFT relaxed. No path to that product was calculated. This case's series take this value. Its route or site, before it relaxed: at an NH₂ bonded to one Si, with that group's own hydrogen, from a start that also touches an NH₂ bonded to one Si. In it N83 is bonded to H85, Si55 and Ta89; N86 is bonded to H88, H87 and Si56; Ta89 is bonded to N83, N91, N127, N109 and N118.", "eV": {"r²SCAN+rVV10": -0.76, "HSE06-D3(BJ)": -0.91, "rev-vdW-DF2": -0.7, "RPBE": 0.41}, "agreement": "The slab's 3 methods with dispersion agree on the sign, and span 0.21 eV, or 28% of r²SCAN+rVV10's value. RPBE, without dispersion, has the opposite sign to r²SCAN+rVV10."}, {"quantity": "reaction energy before anything leaves", "definition": "The energy of the path's end less that of the reactants apart.", "eV": {"r²SCAN+rVV10": -1.17, "HSE06-D3(BJ)": -1.17, "rev-vdW-DF2": -1.02, "RPBE": 1.24, "ωB97M-V on a cluster": -1.3}, "agreement": "The slab's 3 methods with dispersion agree on the sign, and span 0.15 eV, or 13% of r²SCAN+rVV10's value. RPBE, without dispersion, has the opposite sign to r²SCAN+rVV10."}, {"quantity": "desorption energy of what leaves", "definition": "The energy of the products apart less that of the path's end. It includes the surface's relaxation afterwards, and no barrier to it was searched for.", "eV": {"r²SCAN+rVV10": 0.64, "HSE06-D3(BJ)": 0.46, "rev-vdW-DF2": 0.54, "RPBE": -0.68, "ωB97M-V on a cluster": 0.61}, "agreement": "The slab's 3 methods with dispersion agree on the sign, and span 0.18 eV, or 28% of r²SCAN+rVV10's value. RPBE, without dispersion, has the opposite sign to r²SCAN+rVV10.", "zero_point_term_to_add_eV": {"r²SCAN+rVV10": -0.08}}], "rate_constants": {"about": "log₁₀ of rates in s⁻¹ over one saddle at one site, by harmonic transition-state theory. Each takes its method's energies, and r²SCAN+rVV10's quantum vibrations of the atoms that the zero-point terms cover, with those under 50 cm⁻¹ raised to that. The spread is that of the methods with dispersion. It isn't the whole error, since tunnelling, other paths, anharmonic motion and the other atoms' entropy are left out. None is given where a barrier is too low for the theory, or from a molecule that the method binds by under 3kT. They haven't been checked against measurements, and aren't rates of growth or etching.", "tables": [{"of": "From the adsorbed complex over the saddle. The molecule can desorb instead, so this doesn't rank gases by how readily they react. Another stretch of the step rises by more than this barrier, so the whole step can be slower.", "rates": [{"celsius": 100, "log10_per_second": {"r²SCAN+rVV10": 6.5, "HSE06-D3(BJ)": 6.1, "rev-vdW-DF2": 6.8, "RPBE": null, "ωB97M-V on a cluster": 5.1}, "spread_in_decades": 1.7}, {"celsius": 200, "log10_per_second": {"r²SCAN+rVV10": 7.7, "HSE06-D3(BJ)": 7.3, "rev-vdW-DF2": 7.9, "RPBE": null, "ωB97M-V on a cluster": 6.5}, "spread_in_decades": 1.4}, {"celsius": 300, "log10_per_second": {"r²SCAN+rVV10": 8.4, "HSE06-D3(BJ)": 8.2, "rev-vdW-DF2": 8.6, "RPBE": null, "ωB97M-V on a cluster": 7.5}, "spread_in_decades": 1.1}, {"celsius": 400, "log10_per_second": {"r²SCAN+rVV10": 8.9, "HSE06-D3(BJ)": 8.7, "rev-vdW-DF2": 9.1, "RPBE": null, "ωB97M-V on a cluster": 8.2}, "spread_in_decades": 0.9}]}, {"of": "Backwards from the path's end over the saddle. The molecule can desorb instead, so this doesn't rank gases by how readily they react.", "rates": [{"celsius": 100, "log10_per_second": {"r²SCAN+rVV10": 1.4, "HSE06-D3(BJ)": 0.8, "rev-vdW-DF2": 2.1, "RPBE": null, "ωB97M-V on a cluster": -0.6}, "spread_in_decades": 2.7}, {"celsius": 200, "log10_per_second": {"r²SCAN+rVV10": 3.7, "HSE06-D3(BJ)": 3.2, "rev-vdW-DF2": 4.2, "RPBE": null, "ωB97M-V on a cluster": 2.1}, "spread_in_decades": 2.1}, {"celsius": 300, "log10_per_second": {"r²SCAN+rVV10": 5.2, "HSE06-D3(BJ)": 4.8, "rev-vdW-DF2": 5.6, "RPBE": null, "ωB97M-V on a cluster": 3.9}, "spread_in_decades": 1.7}, {"celsius": 400, "log10_per_second": {"r²SCAN+rVV10": 6.3, "HSE06-D3(BJ)": 5.9, "rev-vdW-DF2": 6.6, "RPBE": null, "ωB97M-V on a cluster": 5.1}, "spread_in_decades": 1.5}]}]}, "notes": ["HSE06-D3(BJ)'s exact exchange is on VASP's coarser grid (PRECFOCK = Fast). "], "states": {"about": "All of these are r²SCAN+rVV10's, unless a key names another method. An atom's number is its place in the cell, and a bonded neighbour is any atom within about 1.3 times the sum of the covalent radii, which at a saddle can be a mere contact. Energies count from the surface before the step, with any arriving gas far away. An imaginary wavenumber is from DFT's curvature along a direction that the optimiser's model gave, so its size is roughly a lower limit. Stiff vibrations are the harmonic ones above 1300 cm⁻¹, of the atoms around the reacting bonds alone. A slab's gap and edges are those of the whole thin slab at its k-points, surface states and underside included, so they aren't the material's own. Those points omit Γ, so they can overstate even the slab's gap, and serve only to compare states. Where a molecule has no bound empty level, its LUMO is a state of its box. The dipole is the whole cell's, and is positive where its positive end is on top. Bader's charges are left out where their basins were doubtful, and on a slab with covalent bonds between like atoms, where their signs can mislead. Hirshfeld's are on another scale, and are usually several times smaller. ", "in_order": [{"state": "the surface before the step", "is": "a minimum", "lengths_Å": {"N86–H87": 1.01}, "stiff_vibrations_per_cm": [1567, 3480, 3567], "bonded_neighbours_Å": {"N86": "H88 1.01, H87 1.01, Si56 1.74", "H87": "N86 1.01"}, "hirshfeld_charges_e": {"N86": -0.3, "H87": 0.11}, "gap_eV": {"r²SCAN+rVV10": 1.52, "HSE06-D3(BJ)": 1.96}, "band_edges_from_the_vacuum_eV": {"r²SCAN+rVV10": {"highest_filled": -4.53, "lowest_empty": -3.01}, "HSE06-D3(BJ)": {"highest_filled": -4.82, "lowest_empty": -2.85}}, "dipole_e_Å": 0.43}, {"state": "the arriving gas", "is": "a molecule of TaC₁₀H₃₀N₅", "lengths_Å": {"Ta89–N91": 2.03}, "bonded_neighbours_Å": {"Ta89": "N118 1.99, N91 2.03, N127 2.03, N100 2.04, N109 2.04", "N91": "C92 1.44, C90 1.45, Ta89 2.03"}, "hirshfeld_charges_e": {"N91": -0.23}, "homo_lumo_gap_eV": {"r²SCAN+rVV10": 3.61, "HSE06-D3(BJ)": 4.43}}, {"state": "the adsorbed complex", "is": "a minimum off the path, the lowest that was found with the gas whole, which may lie at another site", "energy_eV": -0.74, "lengths_Å": {"Ta89–N91": 2.0, "Ta89–N86": 2.6, "Ta89–H87": 2.69}, "bonded_neighbours_Å": {"N86": "H88 1.02, H87 1.02, Si56 1.81, Ta89 2.60", "H87": "N86 1.02", "Ta89": "N91 2.00, N118 2.04, N109 2.07, N127 2.07, N100 2.09, N86 2.60", "N91": "C92 1.45, C90 1.46, Ta89 2.00"}, "hirshfeld_charges_e": {"N86": -0.27, "H87": 0.08, "N91": -0.21}, "gap_eV": {"r²SCAN+rVV10": 1.28, "HSE06-D3(BJ)": 1.99}, "dipole_e_Å": 0.42}, {"state": "the path's start", "is": "a minimum", "energy_eV": -0.68, "lengths_Å": {"H87–N91": 2.18, "Ta89–N86": 2.65, "N86–H87": 1.02, "Ta89–N91": 2.12}}, {"state": "the saddle", "is": "a saddle", "energy_eV": -0.23, "lengths_Å": {"H87–N91": 1.35, "Ta89–N86": 2.35, "N86–H87": 1.29, "Ta89–N91": 2.32}, "angles_deg": {"N86–H87–N91": 144, "Ta89–N91–H87": 72, "H87–N86–Ta89": 72, "N91–Ta89–N86": 65}, "imaginary_wavenumber_per_cm": 1280, "bonded_neighbours_Å": {"N86": "H88 1.02, H87 1.29, Si56 1.77, Ta89 2.35", "H87": "N86 1.29, N91 1.35", "Ta89": "N118 2.01, N127 2.03, N109 2.04, N100 2.05, N91 2.32, N86 2.35", "N91": "H87 1.35, C90 1.46, C92 1.46, Ta89 2.32"}, "hirshfeld_charges_e": {"N86": -0.32, "H87": 0.05, "N91": -0.18}, "gap_eV": {"r²SCAN+rVV10": 1.53, "HSE06-D3(BJ)": 1.98}, "dipole_e_Å": 0.73}, {"state": "the path's end", "is": "a minimum", "energy_eV": -1.17, "lengths_Å": {"H87–N91": 1.02, "Ta89–N86": 2.12, "N86–H87": 2.7, "Ta89–N91": 2.48}, "bonded_neighbours_Å": {"N86": "H88 1.02, Si56 1.73, Ta89 2.12", "H87": "N91 1.02", "Ta89": "N127 2.03, N109 2.05, N100 2.06, N118 2.06, N86 2.12, N91 2.48", "N91": "H87 1.02, C90 1.47, C92 1.47, Ta89 2.48"}, "hirshfeld_charges_e": {"N86": -0.39, "H87": 0.08, "N91": -0.12}, "gap_eV": {"r²SCAN+rVV10": 1.46, "HSE06-D3(BJ)": 1.91}, "dipole_e_Å": 0.57}, {"state": "the surface after the step", "is": "a minimum", "lengths_Å": {"Ta89–N86": 2.07}, "stiff_vibrations_per_cm": [3429], "bonded_neighbours_Å": {"N86": "H88 1.02, Si56 1.74, Ta89 2.07", "Ta89": "N127 1.99, N118 2.03, N109 2.03, N100 2.03, N86 2.07"}, "hirshfeld_charges_e": {"N86": -0.39}, "gap_eV": {"r²SCAN+rVV10": 1.52, "HSE06-D3(BJ)": 1.97}, "band_edges_from_the_vacuum_eV": {"r²SCAN+rVV10": {"highest_filled": -4.05, "lowest_empty": -2.53}, "HSE06-D3(BJ)": {"highest_filled": -4.34, "lowest_empty": -2.38}}, "dipole_e_Å": 0.76}, {"state": "the leaving gas", "is": "a molecule of C₂H₇N", "lengths_Å": {"H87–N91": 1.01}, "bonded_neighbours_Å": {"H87": "N91 1.01", "N91": "H87 1.01, C90 1.45, C92 1.45"}, "hirshfeld_charges_e": {"H87": 0.1, "N91": -0.17}, "homo_lumo_gap_eV": {"r²SCAN+rVV10": 5.13, "HSE06-D3(BJ)": 5.61}}]}, "structures": {"about": "Positions in Å of the reacting groups and the atoms that hold them, with the vacuum along +z. The slab is periodic in its plane, so two bonded atoms may be printed a cell apart. The minima and saddles are r²SCAN+rVV10's.", "the path's start": "Si56 0.50 2.23 15.00; N86 -0.09 2.76 16.61; H87 -0.96 2.27 16.83; H88 -0.34 3.75 16.56; Ta89 0.02 2.75 19.26; C90 -2.53 1.07 19.64; N91 -1.93 2.08 18.78; C92 -2.98 2.84 18.13; H93 -3.31 0.50 19.11; H94 -1.79 0.36 20.00; H95 -3.03 1.53 20.51; H96 -2.58 3.66 17.53; H97 -3.68 3.29 18.86; H98 -3.60 2.21 17.47; C99 0.17 -0.28 18.28; N100 0.64 0.80 19.12; C101 1.79 0.34 19.88; H102 0.98 -0.67 17.64; H103 -0.65 0.04 17.64; H104 -0.19 -1.14 18.88; H105 2.18 1.14 20.52; H106 2.60 0.00 19.21; H107 1.52 -0.51 20.52; C108 -1.81 5.18 19.75; N109 -0.62 4.69 19.07; C110 -0.11 5.74 18.22; H111 -2.24 4.40 20.39; H112 -2.58 5.51 19.04; H113 -1.56 6.04 20.39; H114 -0.87 6.07 17.49; H115 0.77 5.40 17.67; H116 0.17 6.64 18.80; C117 -0.02 3.94 22.10; N118 -0.08 2.76 21.25; C119 -0.22 1.58 22.09; H120 0.10 4.84 21.52; H121 0.82 3.86 22.81; H122 -0.94 4.03 22.70; H123 -1.13 1.64 22.70; H124 -0.26 0.67 21.49; H125 0.63 1.50 22.79; C126 2.55 4.41 19.83; N127 1.96 3.41 18.96; C128 3.00 2.70 18.24; H129 1.79 5.08 20.23; H130 3.07 3.94 20.69; H131 3.30 5.02 19.30; H132 3.63 3.38 17.64; H133 3.70 2.19 18.92; H134 2.57 1.95 17.57", "the saddle": "Si56 0.49 2.21 15.12; N86 -0.10 2.68 16.72; H87 -1.03 2.06 17.35; H88 -0.56 3.58 16.55; Ta89 0.34 2.86 19.03; C90 -2.33 1.04 19.34; N91 -1.78 2.08 18.47; C92 -2.87 2.99 18.12; H93 -3.26 0.62 18.92; H94 -1.62 0.23 19.50; H95 -2.59 1.47 20.32; H96 -2.50 3.81 17.50; H97 -3.35 3.42 19.01; H98 -3.64 2.46 17.54; C99 0.39 -0.22 18.08; N100 0.87 0.89 18.88; C101 1.93 0.40 19.75; H102 1.21 -0.71 17.55; H103 -0.34 0.10 17.33; H104 -0.09 -1.00 18.70; H105 2.30 1.19 20.41; H106 2.78 0.02 19.16; H107 1.57 -0.43 20.38; C108 -1.51 5.29 19.75; N109 -0.42 4.75 18.95; C110 -0.06 5.72 17.94; H111 -1.87 4.55 20.46; H112 -2.35 5.61 19.12; H113 -1.17 6.17 20.31; H114 -0.93 6.03 17.34; H115 0.70 5.33 17.26; H116 0.34 6.65 18.40; C117 0.24 3.87 21.94; N118 0.08 2.75 21.02; C119 -0.21 1.56 21.80; H120 0.46 4.79 21.41; H121 1.06 3.67 22.64; H122 -0.67 4.02 22.54; H123 -1.15 1.68 22.36; H124 -0.31 0.69 21.16; H125 0.59 1.37 22.53; C126 2.71 4.67 19.73; N127 2.24 3.56 18.91; C128 3.39 2.82 18.40; H129 1.89 5.36 19.94; H130 3.12 4.31 20.69; H131 3.51 5.23 19.22; H132 4.07 3.49 17.86; H133 3.98 2.37 19.22; H134 3.08 2.02 17.72", "the path's end": "Si56 0.53 2.25 15.11; N86 0.10 2.82 16.68; H87 -1.83 1.25 17.72; H88 -0.54 3.60 16.49; Ta89 0.29 2.83 18.80; C90 -2.66 1.22 19.54; N91 -2.00 1.95 18.45; C92 -2.98 2.85 17.84; H93 -3.64 0.83 19.21; H94 -2.04 0.38 19.86; H95 -2.81 1.88 20.39; H96 -2.52 3.45 17.05; H97 -3.40 3.52 18.59; H98 -3.80 2.27 17.39; C99 0.31 -0.22 17.92; N100 0.86 0.86 18.70; C101 1.89 0.32 19.58; H102 1.10 -0.88 17.53; H103 -0.25 0.17 17.06; H104 -0.36 -0.87 18.51; H105 2.24 1.08 20.28; H106 2.75 -0.04 19.00; H107 1.52 -0.54 20.17; C108 -1.68 5.15 19.68; N109 -0.58 4.68 18.88; C110 -0.16 5.75 17.98; H111 -2.06 4.36 20.33; H112 -2.51 5.52 19.05; H113 -1.38 6.00 20.32; H114 -1.02 6.15 17.41; H115 0.58 5.41 17.26; H116 0.26 6.60 18.54; C117 0.06 3.70 21.80; N118 -0.02 2.62 20.83; C119 -0.24 1.40 21.58; H120 0.23 4.66 21.31; H121 0.88 3.53 22.51; H122 -0.86 3.78 22.39; H123 -1.18 1.44 22.15; H124 -0.27 0.53 20.92; H125 0.57 1.24 22.31; C126 2.61 4.59 19.82; N127 2.18 3.57 18.88; C128 3.34 2.87 18.35; H129 1.78 5.25 20.07; H130 2.99 4.14 20.76; H131 3.42 5.19 19.39; H132 4.05 3.57 17.90; H133 3.89 2.33 19.15; H134 3.04 2.14 17.59"}, "run_times": ["search for the step's paths with the learned potential PET-MAD and D3(BJ) (134 atoms): 6,640 s on 16 vCPUs (AMD EPYC).", "first guesses at the step's saddles with the learned potential PET-MAD and D3(BJ) (134 atoms): 852 s on 16 vCPUs (AMD EPYC).", "searches for saddles and their ends with a learned potential, and not DFT, 3 runs (134 atoms): 14 to 243 s each on one shared H100.", "relaxations with a learned potential, and not DFT, 2 runs (124 to 134 atoms): 19 to 71 s each on one shared H100.", "checks of the proposed structures with the learned potential PET-MAD and D3(BJ), 2 runs (134 atoms): 59 to 376 s each on 8 vCPUs (Intel Xeon).", "search for the lowest product with the learned potential PET-MAD and D3(BJ) (134 atoms): 561 s on 16 vCPUs (AMD EPYC).", "single points of a molecule or a capped cluster in HSE06-D3(BJ), ωB97M-V, r²SCAN+rVV10, in a triple-zeta basis, in PySCF, 2 runs (7 to 10 atoms): 28 s each on 8 vCPUs (AMD EPYC, Intel Xeon).", "single points of a molecule or a capped cluster in HSE06-D3(BJ), ωB97M-V, r²SCAN+rVV10, in a triple-zeta basis, in PySCF, 2 runs (43 to 46 atoms): 740 to 842 s each on 16 vCPUs (AMD EPYC).", "single points of a molecule or a capped cluster in HSE06-D3(BJ), ωB97M-V, r²SCAN+rVV10, in a triple-zeta basis, in PySCF, 3 runs (53 atoms): 669 to 732 s each on 32 vCPUs (Intel Xeon)."]}